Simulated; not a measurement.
{"formula": "Mg5AgIn2Ga2", "space_group": "P4/mbm", "property": "plasma frequency and Fermi velocity", "method": {"name": "r²SCAN", "program": "The DFT code and BoltzTraP2 26.3.1", "known_error": "In our tests on 28 metals, its plasma frequencies missed the measured ones by 13% in the median and were mostly too high, most of all in the magnets Fe and FeSn, at 1.7 and 2.6 times the measured."}, "notes": ["BoltzTraP2 interpolated the bands from 6126 irreducible k-points. The sums over the Fermi surface are at 300 K, without spin–orbit coupling. The plasma frequency is Drude's, unscreened. All electrons are taken to have one mean free path λ, which isn't calculated. Correlations that make electrons heavier are left out."], "structure": {"cell": {"a": 11.78, "c": 3.078}, "sites": [["Mg", "2c", 0, 0.5, 0.5], ["Mg", "8j", 0.0213, 0.201, 0.5], ["Ag", "2a", 0, 0, 0], ["In", "4g", 0.1945, 0.6945, 0], ["Ga", "4g", 0.3632, 0.8632, 0]], "relaxed_in": "r²SCAN", "starting_structure": "a calculated one from the Alexandria database"}, "values": {"plasma_frequency_eV": 5.14, "rms_fermi_velocity_1e5_m_per_s": 8.18, "resistivity_times_mean_free_path_1e-16_ohm_m2": 16.4, "lowest_plasma_frequency_eV": 4.49, "highest_plasma_frequency_eV": 6.23, "resistivity_times_mean_free_path_along_best_axis_1e-16_ohm_m2": 11.7, "resistivity_times_mean_free_path_along_worst_axis_1e-16_ohm_m2": 20.5}, "ground_state": {"method": "r²SCAN", "program": "dft", "energy_above_hull_meV_per_atom": 81, "magnetic_order": "none"}, "notes_on_the_results": {"notes": ["The plasma frequency is 4.49 eV in the ab plane and 6.23 along c, with a root mean square of 5.14. On their own k-mesh, these sums have 0.32 states per eV and atom at the Fermi level.", "The resistivity times λ is 20.5 × 10⁻¹⁶ Ω m² in the ab plane and 11.7 along c, with a harmonic mean of 16.4."]}, "run_times": {"this_property": ["r²SCAN single point with band energies, 19 runs (20 atoms, 112 k-points): from 19 s (bands at 33 k-points) to 6.8 min (bands at 1,021 k-points) on 16 vCPUs (Intel Xeon), summing to 35 min.", "BoltzTraP2, band interpolation and Boltzmann transport, 6 runs (20 atoms): from 6 s (10 bands, 33 irreducible k-points) to 60 s (11 bands, 2,340 irreducible k-points) on 4 vCPUs (AMD EPYC), summing to 1.7 min.", "BoltzTraP2, band interpolation and Boltzmann transport (20 atoms, 11 bands, 6,126 irreducible k-points): 3.5 min on 32 vCPUs (AMD EPYC).", "Together these used 11 vCPU-hours."]}}